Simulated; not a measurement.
{"formula": "K2BaPbF6", "space_group": "P2_1/c", "property": "electric field gradients and quadrupole couplings", "method": {"name": "r²SCAN", "program": "dft", "known_error": "In our tests on 74 crystals, 83 quadrupole couplings of various elements lay typically 10% from the measured ones, and within 25% four times in five, though small ones can be far off."}, "notes": ["The gradients are for atoms at rest. Vzz is the tensor's principal value of largest size. A coupling is the size of eQVzz/h, for the isotope's tabulated quadrupole moment Q (Stone, IAEA, INDC(NDS)-0833, 2021). A site's number counts its element's sites in the structure's order.", "Spin–orbit coupling is left out, which can move the gradients at and beside Pb. In our tests it moved some heavy elements' by next to nothing, and Bi's in Bi₂Se₃ by over half.", "We haven't compared a gradient at Pb with measurement, so the known error doesn't cover it.", "The remaining notes are on the crystal's structure and ground state.", "Without spin–orbit coupling, the gap in r²SCAN of a halide of Tl or Pb is typically about 10% too narrow.", "With spin–orbit coupling a gap in r²SCAN is usually too narrow, so it needn't be nearer the real one than the gap without."], "caution": "Some of these results are doubtful; see the notes after them.", "values": {"sites": {"K": {"Vzz_1e21_V_per_m2": -1.98, "asymmetry": 0.97, "Vzz_axis": "towards a neighbouring F", "isotope": "39K", "quadrupole_coupling_size_MHz": 2.88, "highest_NQR_line_MHz": 1.65}, "Ba": {"Vzz_1e21_V_per_m2": 5.99, "asymmetry": 0.14, "isotope": "137Ba", "quadrupole_coupling_size_MHz": 34.2, "highest_NQR_line_MHz": 17.1}, "Pb": {"Vzz_1e21_V_per_m2": 6.56, "asymmetry": 0.18}, "F1": {"Vzz_1e21_V_per_m2": 2.2, "asymmetry": 0.1}, "F2": {"Vzz_1e21_V_per_m2": 1.86, "asymmetry": 0.61}, "F3": {"Vzz_1e21_V_per_m2": 1.93, "asymmetry": 0.66}}}, "structure": {"cell": {"a": 6.518, "b": 6.77, "c": 11.277, "beta": 124.66}, "sites": [["K", "4e", 0.2732, 0.0574, 0.7504], ["Ba", "2a", 0, 0, 0], ["Pb", "2d", 0.5, 0, 0.5], ["F", "4e", 0.1197, 0.0747, 0.2583], ["F", "4e", 0.2805, 0.6964, 0.0753], ["F", "4e", 0.3869, 0.2069, 0.0776]], "relaxed_in": "r²SCAN", "starting_structure": "a calculated one from the Alexandria database"}, "ground_state": {"method": "r²SCAN", "program": "dft", "energy_above_hull_meV_per_atom": 67, "magnetic_order": "none"}, "notes_on_the_results": {"notes": ["Where the asymmetry is near 1, Vzz's sign and axis say little."]}, "run_times": {"this_property": ["r²SCAN single point with electric field gradients (20 atoms, 96 k-points): 11 s on 16 vCPUs (Intel Xeon)."]}}